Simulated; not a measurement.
{"subject": "Si with Ge on 3.12% of the Si sites (1.5×10²¹ cm⁻³)", "series": ["Dopants on 3.12% of the Si sites of Si (1.5×10²¹ cm⁻³)", "Ge in Si"], "host": {"name": "Si", "space_group": "Fd-3m", "conventional_vectors_ang": {"a": [5.444, 0.0, 0.0], "b": [0.0, 5.444, 0.0], "c": [0.0, 0.0, 5.444]}, "about": "Its lattice was relaxed beforehand in our DFT code, with r²SCAN.", "conduction_edge_at": "0.83 of the way from Γ to X", "valence_edge_at": "Γ"}, "cell": {"about": "One neutral dopant in a periodic cell with the undoped lattice, so the dopants form an ordered array, all of them substitutional, with no pairs, clusters or compensating defects. It doesn't show whether so much can be dissolved, or how much of it would be active in a real sample. In particular, one neutral dopant can't form a negative DX centre by taking another's electron.", "formula": "Si31Ge", "nearest_dopants_apart_ang": 9.4, "vectors_ang": [[-5.444, 5.444, 5.444], [5.444, -5.444, 5.444], [5.444, 5.444, -5.444]]}, "structure": {"method": "r²SCAN in VASP 6.6.1 (our patched build), on a k-mesh of 3×3×3, through Γ, with our own optimiser. PBEsol first relaxed 6 starts with no symmetry in a cell of 64 atoms: the dopant on its site, with its neighbours moved out or in, with a bond broken in either of two ways, and shaken. r²SCAN then relaxed the lowest few there, each with the symmetry that it nearly had, and the best once more with no symmetry and a bond stretched. The lowest, and up to three others that might be lower at this concentration, were then relaxed in this cell. A form with less symmetry is taken only if it's lower by about 0.03 eV. In r²SCAN, a dopant whose valence differs from the replaced atom's began with a moment, and unless one is given lost it, or was lower without it. A hybrid's own relaxation, which wasn't run, might trap a carrier that this leaves free.", "site": "Si site, beside 4 Si", "point_group": "-43m", "keeps_the_site's_symmetry": true, "dopant's_move_ang": 0.0, "bonds_ang": ["Si 2.393", "Si 2.393", "Si 2.393", "Si 2.393"], "the_replaced_atom's_bonds_ang": ["Si 2.357", "Si 2.357", "Si 2.357", "Si 2.357"], "atoms_near_the_dopant_ang": ["Ge 0.000 0.000 0.000", "Si -1.382 1.382 1.382", "Si -1.382 -1.382 -1.382", "Si 1.382 -1.382 1.382", "Si 1.382 1.382 -1.382", "Si 0.000 -2.727 2.727", "Si 0.000 2.727 -2.727", "Si -2.727 0.000 2.727", "Si 2.727 2.727 0.000", "Si 2.727 0.000 2.727", "Si -2.727 2.727 0.000", "Si 0.000 2.727 2.727", "Si 0.000 -2.727 -2.727", "Si 2.727 0.000 -2.727", "Si 2.727 -2.727 0.000", "Si -2.727 0.000 -2.727", "Si -2.727 -2.727 0.000"]}, "lattice_strain": {"method": "r²SCAN in VASP 6.6.1 (our patched build): the doped cell's stress, less the undoped cell's and corrected for the plane waves' cutoff and the forces left on its atoms, over the host's stiffness. This is the strain that would free the cell, to first order, averaged over the dopant's orientations. It includes the free carriers' own effect. The bands below are at the undoped lattice, and the gap's further change is the undoped host's under this strain, in r²SCAN.", "known_error": "Against measured lattices, for 17 dopants in Si, Ge, diamond, GaAs, GaSb and two oxides, the median error in the strain over the dopants' density was 0.25 Å³, or 9%, with every sign right, which passed our check. In those oxides, Nb's in SrTiO₃ was 1% too large, and Sn's in In₂O₃ 37% too small. It has no layered host.", "mean_linear_strain_percent": 0.118, "linear_strain_over_the_dopants'_density_ang3": 0.76, "gap's_further_change_eV": 0.006}, "bands": {"method": "Each method is a self-consistent run in VASP 6.6.1 (our patched build) on the structure above, with a Gaussian smearing of 0.08 eV and no spin–orbit coupling. Our own script unfolds its orbitals by projecting them on the host's Bloch states. A doped cell's band edge is where most of the weight of the host's edge state has gone, so the dopant's own states may lie in the gap beyond it. Where the dopant splits degenerate states, an edge or valley is the mean of those that fold onto one k-point of the cell. Changes are from the same cell with no dopant, and an edge's own shift is against the mean potential at the cores of the host's atoms beyond the dopant's neighbours. A share on an atom is that of the weight within all the atoms' spheres. Carriers count as free where over half of their orbital (or 35%, if that gives a whole number of them) lies on the host's few states nearest the edge, or nearly all on its nearest dozen, and the edge itself holds some. Two filled orbitals that share one such state evenly count as one. The plane waves reach 430 eV, with the PAW files Ge_d_GW and Si_GW. The array folds host states near the conduction edge onto each other, and the dopant's self-consistent potential mixes them. The scattering potential is the root-mean-square matrix element between those that first become nearly level, about 0.13 eV from the edge and 1.15 Å⁻¹ apart, times the cell's volume. Where a second band is nearly level at the same wavevector, the mean includes the element with it too, which may be zero by symmetry. In the Born approximation the rate of scattering between them goes as its square. It isn't a mobility, and says nothing of scattering between other states. It's left out where the dopant mixes them strongly with further levels.", "known_error": "For 11 isovalent dopants in tetrahedral hosts and In₂O₃, HSE06's change of gap, with the lattice free, always had the measured sign, and a median error of 0.02 eV, or 18% (15 to 34% in the meta-GGAs). It missed our check on the differences between one host's dopants. In our tests on F in ZnO and Al in Si, a cutoff of 620 eV with finer grids moved the meta-GGAs' change of gap, Fermi level and mass by at most 1%. For Al in 54 atoms of Si, a finer k-mesh moved HSE06's by 3%, 1% and under 1%. The array's shape matters. For 147 dopants in two shapes of cell, scaled to one concentration, r²SCAN's change of gap differed by a median of 0.012 eV (28% of it), and for one in ten by over 0.04 eV, or more than its own size.", "HSE06, a screened hybrid": {"k_mesh": "2×2×2, shifted off Γ", "spin": "It was run without spin.", "outcome": "It gives no free carriers.", "undoped_gap_eV": 1.142, "gap_change_eV": -0.013, "conduction_edge": {"shift_eV": 0.006, "weight_kept_percent": 99, "on_the_dopant_percent": 4.0}, "valence_edge": {"shift_eV": 0.019, "weight_kept_percent": 99, "on_the_dopant_percent": 5.0}, "gap_between_the_cell's_filled_and_empty_bands_at_the_k_points_run_eV": 1.13, "conduction_band_at_the_level_that_one_electron_for_each_dopant_would_reach": {"slope_over_the_undoped_band's": 1.0, "at_each_pair_of_k_points": [1.0, 1.0, 1.0, 1.0], "with_only_the_seven_nearest_put_down_to_the_array": 1.0, "with_the_array's_own_slowing": 1.0, "weight_kept_percent": 99, "on_the_dopant_percent": 3.9, "mostly_in_its_shell": "s", "on_the_replaced_atom_when_undoped_percent": 3.1}, "scattering_potential_for_electrons_eV_ang3": 11.0}, "r²SCAN, a meta-GGA": {"k_mesh": "6×6×6, shifted off Γ", "spin": "It was run without spin.", "outcome": "It gives no free carriers.", "undoped_gap_eV": 0.779, "gap_change_eV": -0.01, "conduction_edge": {"shift_eV": 0.007, "weight_kept_percent": 99, "on_the_dopant_percent": 4.0}, "valence_edge": {"shift_eV": 0.017, "weight_kept_percent": 99, "on_the_dopant_percent": 4.9}, "gap_between_the_cell's_filled_and_empty_bands_at_the_k_points_run_eV": 0.769, "conduction_band_at_the_level_that_one_electron_for_each_dopant_would_reach": {"slope_over_the_undoped_band's": 1.0, "at_each_pair_of_k_points": [1.0, 1.0, 1.0, 1.0], "with_only_the_seven_nearest_put_down_to_the_array": 1.0, "with_the_array's_own_slowing": 1.0, "weight_kept_percent": 99, "on_the_dopant_percent": 3.8, "mostly_in_its_shell": "s", "on_the_replaced_atom_when_undoped_percent": 3.1}, "scattering_potential_for_electrons_eV_ang3": 12.0}, "TASK, a meta-GGA made for band gaps": {"k_mesh": "6×6×6, shifted off Γ", "spin": "It was run without spin.", "outcome": "It gives no free carriers.", "undoped_gap_eV": 1.024, "gap_change_eV": -0.009, "conduction_edge": {"shift_eV": 0.008, "weight_kept_percent": 99, "on_the_dopant_percent": 4.2}, "valence_edge": {"shift_eV": 0.017, "weight_kept_percent": 99, "on_the_dopant_percent": 5.0}, "gap_between_the_cell's_filled_and_empty_bands_at_the_k_points_run_eV": 1.015, "conduction_band_at_the_level_that_one_electron_for_each_dopant_would_reach": {"slope_over_the_undoped_band's": 1.0, "at_each_pair_of_k_points": [1.0, 1.0, 1.0, 1.0], "with_only_the_seven_nearest_put_down_to_the_array": 1.0, "with_the_array's_own_slowing": 1.0, "weight_kept_percent": 99, "on_the_dopant_percent": 3.9, "mostly_in_its_shell": "s", "on_the_replaced_atom_when_undoped_percent": 3.1}, "scattering_potential_for_electrons_eV_ang3": 15.0}, "LAK, a meta-GGA made for gaps and bonding": {"k_mesh": "6×6×6, shifted off Γ", "spin": "It was run without spin.", "outcome": "It gives no free carriers.", "undoped_gap_eV": 1.137, "gap_change_eV": -0.012, "conduction_edge": {"shift_eV": 0.007, "weight_kept_percent": 99, "on_the_dopant_percent": 3.9}, "valence_edge": {"shift_eV": 0.02, "weight_kept_percent": 99, "on_the_dopant_percent": 4.9}, "gap_between_the_cell's_filled_and_empty_bands_at_the_k_points_run_eV": 1.124, "conduction_band_at_the_level_that_one_electron_for_each_dopant_would_reach": {"slope_over_the_undoped_band's": 1.0, "at_each_pair_of_k_points": [1.0, 1.0, 1.0, 1.0], "with_only_the_seven_nearest_put_down_to_the_array": 1.0, "with_the_array's_own_slowing": 1.0, "weight_kept_percent": 99, "on_the_dopant_percent": 3.7, "mostly_in_its_shell": "s", "on_the_replaced_atom_when_undoped_percent": 3.1}, "scattering_potential_for_electrons_eV_ang3": 11.0}, "agreement": "The methods agree on the number of free carriers. At the undoped lattice the gap narrows in HSE06, r²SCAN and LAK, and changes by no more than 0.01 eV in TASK."}, "run_times": ["PBEsol relaxation of a doped cell in VASP, 6 runs (64 atoms): 156 to 298 s each on 8 vCPUs (AMD EPYC).", "r²SCAN relaxation of a doped cell in VASP (64 atoms): 438 s on 16 vCPUs (Intel Xeon).", "r²SCAN relaxation of a doped cell in VASP (64 atoms): 1,109 s on 32 vCPUs (Intel Xeon).", "r²SCAN relaxation of a doped cell in VASP (32 atoms): 201 s on 8 vCPUs (Intel Xeon).", "r²SCAN stress of the doped cell in VASP (32 atoms): 471 s on 8 vCPUs (AMD EPYC).", "r²SCAN stress of the undoped cell in VASP (32 atoms): 415 s on 8 vCPUs (Intel Xeon).", "r²SCAN bands of the doped cell in VASP (32 atoms): 289 s on 16 vCPUs (AMD EPYC).", "r²SCAN bands of the undoped cell in VASP (32 atoms): 430 s on 16 vCPUs (Intel Xeon).", "TASK bands of the doped cell in VASP (32 atoms): 281 s on 16 vCPUs (AMD EPYC).", "TASK bands of the undoped cell in VASP (32 atoms): 248 s on 16 vCPUs (AMD EPYC).", "LAK bands of the doped cell in VASP (32 atoms): 321 s on 16 vCPUs (AMD EPYC).", "LAK bands of the undoped cell in VASP (32 atoms): 287 s on 16 vCPUs (AMD EPYC).", "HSE06 bands of the doped cell in VASP (32 atoms): 855 s on 16 vCPUs (AMD EPYC).", "HSE06 bands of the undoped cell in VASP (32 atoms): 1,048 s on 16 vCPUs (AMD EPYC)."]}